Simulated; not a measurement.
{"material": "amorphous SiO₂/largely crystalline HfO₂ with an oxide layer of 75% B and 25% Pm", "family": "dipole layers between amorphous silica and largely crystalline hafnia", "design": {"dopant": "B", "codopant": "Pm", "share": 25}, "added_cations_1e14_per_cm2": {"B": 5.44, "Pm": 1.81}, "method": "Learned potentials made this structure. NEP89 quenched the two films, and PET-MAD relaxed them, and then, with every mass set to 25 u, melted the middle of the stack at 5000 K, held it at 3200 K for 4.5 ps, cooled it to 1400 K in 9 ps and then to 100 K, and relaxed it. r²SCAN in our DFT code at 500 eV (PAW, Γ point, dipole correction) then relaxed it for up to 12 steps, towards 0.12 eV/Å. Atoms tagged 0 stayed where the potentials put them, and those tagged 2 moved as one body. The undoped stacks' and crystalline oxides' values were calculated beforehand in our DFT code, with the same PAW files. A threshold shift is the vacuum step of a blank, which is the same stack with a layer of HfO₂, less this stack's. The learned potential is poor for open 4f shells, so it melted La in place of Pm, and only the DFT relaxation tells the two apart. There Pm is trivalent, with its 4f electrons held in the core, so their levels are left out of the gap.", "check_against_measurements": "This method missed its check: for six elements, differences between mean shifts were 0.32 V off, where 0.25 was allowed and predicting no change gives 0.44. That supports a large change's direction, and not its size. The other quantities are unchecked. No measured shift was compared for B. No measured shift was compared for Pm.", "limits": "There is no silicon channel, gate metal or fixed charge, and the layer was put at the interface by hand. The potentials have no explicit long-range electrostatics. PET-MAD's energies favour large dipoles more than r²SCAN's do, so it probably exaggerates differences between layers. The slab's free faces can set its gap. The melt's height is fixed by an assumed volume for each oxide, which the added thickness mostly repeats.", "note": "This is one small glass. Its step scatters from glass to glass by 0.6 to 1.2 V, depending on the layer, so only the mean of many is a prediction. A state's shares are as our DFT code divides it among the atoms, and another division would give other shares.", "caution": "Some of these results are doubtful; see the notes after them.", "zero_of_the_shifts": "The blank only adds HfO₂ to HfO₂, which should shift nothing, yet its vacuum step lies 0.26 ± 0.05 V from that of the stack with no layer, for an unknown cause. So the zero of these shifts is unsure by about that much, and those from the blank were mostly more negative than the measured ones.", "threshold_shift_of_all_cells_V": {"mean": -0.311, "standard_error": 0.077, "cells": 128, "mean_from_the_stack_with_no_layer": -0.047}, "r2SCAN": {"vacuum_step_hafnia_less_silica_eV": 0.38, "slab_gap_eV": 3.235, "highest_filled_state_shares": {"O": 0.94, "Si": 0.01, "Hf": 0.02, "B": 0.03, "Pm": 0.0}, "lowest_empty_state_shares": {"O": 0.61, "Si": 0.12, "Hf": 0.0, "B": 0.0, "Pm": 0.27}, "threshold_shift_V": -2.157, "largest_force_left_eV_per_angstrom": 0.063, "dopants": {"B": {"effective_coordination_number": 2.96, "oxygen_bond_angstrom": 1.37, "share_of_its_oxygens_on_Si": 0.25, "share_of_its_oxygens_on_Hf": 0.56}, "Pm": {"effective_coordination_number": 2.99, "oxygen_bond_angstrom": 2.199, "share_of_its_oxygens_on_Si": 0.83, "share_of_its_oxygens_on_Hf": 0.0}}, "Si_O_Si_bridges": 40, "oxygens_on_one_Si": 16, "O_O_bonds": 0}, "structure_from_the_learned_potentials": {"cell_angstrom": [10.5, 10.5, 29.0], "elements": "O O Si O Si Si Si O O O O Si O O O O O O O Si O Si O Si O Si Si O O Si O Si O O O O O Si O O Si O Si Si O O Si O O O O Si Si O O O Si O Si O O O O O O O O Si O Si Si O O O O O Hf O O Hf Hf Hf O O Hf O O O O O Hf O O Hf Hf Hf Hf O O O O O Hf O Hf O O O Hf O O O O O O O Hf Hf Hf Hf Hf O Hf Hf O O O O O O Hf O O Hf O O O Hf O O Hf O O O B O B O O O O O Pm O B O B B O O B Pm O O", "tags": "10101110010010010110101010010010010000111011101000000100111001110110001011212111111121122221121212111121122121122222111111212111111121111221111111111111111111111111", "positions_angstrom": [[4.005, 1.484, 9.924], [4.858, 1.587, 7.573], [5.035, 6.983, 9.496], [4.294, 5.002, 6.652], [0.598, 5.363, 12.664], [2.897, 1.504, 11.202], [4.673, 5.503, 15.183], [9.667, 4.363, 6.056], [8.791, 8.791, 8.199], [1.696, 2.325, 10.589], [9.619, 6.216, 7.719], [8.195, 3.984, 6.677], [4.31, 5.997, 10.551], [8.882, 0.385, 5.105], [7.023, 5.058, 6.321], [10.377, 4.227, 11.797], [2.601, 3.229, 5.84], [2.512, 0.002, 11.503], [8.086, 2.358, 10.752], [2.325, 1.642, 5.941], [1.311, 4.942, 16.762], [7.65, 1.052, 5.95], [2.649, 7.222, 18.071], [9.894, 7.629, 8.456], [2.66, 8.972, 13.664], [5.708, 5.776, 6.908], [1.197, 8.036, 6.18], [10.12, 6.653, 12.521], [0.794, 8.129, 7.777], [0.125, 5.529, 6.626], [5.994, 8.08, 10.204], [8.999, 10.402, 8.205], [2.305, 1.253, 7.544], [2.833, 7.974, 11.222], [0.942, 1.291, 5.198], [7.701, 0.554, 7.502], [5.988, 5.991, 8.496], [3.509, 1.893, 8.451], [1.962, 3.118, 15.338], [8.358, 8.343, 11.516], [3.401, 6.571, 11.838], [0.524, 9.231, 5.327], [6.822, 8.862, 11.424], [2.099, 9.096, 12.136], [2.115, 5.606, 12.054], [8.339, 3.732, 8.274], [1.527, 5.902, 15.418], [3.242, 3.494, 8.46], [4.696, 9.592, 7.017], [5.389, 7.23, 6.247], [7.774, 2.646, 5.898], [4.857, 0.524, 6.315], [4.173, 8.086, 6.924], [8.424, 1.249, 14.482], [3.883, 7.493, 8.418], [3.593, 0.827, 5.332], [9.82, 0.751, 13.86], [7.045, 10.44, 10.953], [9.892, 7.853, 11.52], [1.544, 5.079, 7.286], [6.196, 0.616, 5.417], [0.502, 8.966, 11.876], [0.112, 1.308, 19.522], [10.135, 7.311, 9.993], [0.556, 6.672, 5.559], [9.333, 0.462, 9.673], [4.314, 6.911, 13.088], [10.387, 0.167, 5.685], [2.803, 8.039, 6.064], [2.924, 4.26, 7.055], [8.423, 0.8, 11.032], [10.269, 0.291, 7.295], [4.894, 2.718, 20.503], [8.286, 1.045, 21.074], [5.916, 4.554, 22.072], [7.574, 0.628, 17.211], [1.641, 6.301, 23.048], [4.809, 6.402, 20.78], [3.098, 5.784, 15.064], [6.172, 6.215, 17.685], [6.24, 9.586, 17.63], [6.632, 1.037, 15.16], [0.792, 2.71, 17.346], [8.346, 8.106, 21.063], [9.326, 1.052, 22.826], [5.404, 4.852, 19.06], [2.65, 4.599, 19.389], [5.914, 1.054, 22.079], [8.112, 2.802, 23.173], [2.97, 8.052, 23.01], [6.804, 6.306, 21.453], [6.042, 9.611, 15.65], [2.201, 0.752, 15.188], [1.641, 9.798, 23.052], [3.896, 8.077, 21.281], [6.804, 2.803, 21.454], [1.548, 2.836, 19.179], [8.11, 6.296, 23.169], [7.507, 4.718, 17.413], [5.925, 2.386, 13.348], [9.612, 9.735, 18.548], [7.451, 6.337, 19.514], [9.328, 4.552, 22.813], [4.915, 0.657, 18.078], [8.676, 4.663, 19.038], [2.966, 1.05, 22.999], [10.389, 2.794, 22.11], [3.487, 8.517, 16.15], [6.804, 9.804, 21.457], [8.278, 4.508, 21.074], [2.316, 6.472, 21.097], [8.109, 9.798, 23.179], [10.388, 6.3, 22.113], [10.388, 9.798, 22.122], [5.913, 8.054, 22.08], [0.601, 4.547, 23.886], [3.94, 4.581, 20.955], [3.9, 1.032, 21.22], [1.529, 9.353, 15.546], [1.304, 6.168, 19.122], [5.609, 3.216, 17.905], [5.529, 6.888, 15.438], [9.326, 8.052, 22.822], [8.919, 7.938, 19.064], [2.968, 4.554, 22.998], [0.508, 8.004, 19.728], [7.441, 2.752, 19.256], [2.34, 9.734, 21.142], [5.277, 4.543, 14.042], [6.046, 2.566, 16.125], [4.749, 8.542, 14.307], [4.819, 9.785, 20.666], [0.6, 1.052, 23.895], [8.578, 0.914, 18.967], [4.867, 7.985, 18.022], [6.098, 8.824, 12.82], [0.137, 4.257, 19.528], [1.64, 2.799, 23.046], [0.6, 8.046, 23.894], [7.223, 9.888, 19.476], [1.048, 9.944, 19.298], [0.691, 5.156, 14.243], [1.555, 9.805, 17.486], [2.426, 2.701, 21.18], [5.807, 3.788, 13.074], [3.588, 2.594, 17.954], [1.36, 3.561, 16.465], [2.823, 0.889, 19.289], [6.173, 4.213, 11.847], [4.92, 4.86, 16.67], [3.779, 2.082, 12.43], [0.478, 1.891, 13.979], [6.33, 3.428, 9.876], [9.432, 0.621, 12.246], [3.606, 7.916, 17.387], [4.9, 0.435, 13.909], [1.573, 1.869, 14.84], [3.76, 1.294, 18.327], [1.008, 7.382, 15.649], [9.804, 6.273, 18.393], [4.787, 1.568, 13.219], [10.276, 3.228, 9.958], [7.471, 7.937, 17.572], [10.358, 9.903, 14.547]]}, "structure_after_r2SCAN": {"cell_angstrom": [10.5, 10.5, 29.0], "elements": "O O Si O Si Si Si O O O O Si O O O O O O O Si O Si O Si O Si Si O O Si O Si O O O O O Si O O Si O Si Si O O Si O O O O Si Si O O O Si O Si O O O O O O O O Si O Si Si O O O O O Hf O O Hf Hf Hf O O Hf O O O O O Hf O O Hf Hf Hf Hf O O O O O Hf O Hf O O O Hf O O O O O O O Hf Hf Hf Hf Hf O Hf Hf O O O O O O Hf O O Hf O O O Hf O O Hf O O O B O B O O O O O Pm O B O B B O O B Pm O O", "tags": "10101110010010010110101010010010010000111011101000000100111001110110001011212111111121122221121212111121122121122222111111212111111121111221111111111111111111111111", "positions_angstrom": [[3.941, 1.534, 9.952], [4.858, 1.587, 7.573], [4.947, 6.889, 9.502], [4.294, 5.002, 6.652], [0.394, 5.214, 12.47], [2.692, 1.32, 11.097], [4.153, 5.234, 15.104], [9.667, 4.363, 6.056], [8.791, 8.791, 8.199], [1.455, 2.04, 10.414], [9.619, 6.216, 7.719], [8.195, 3.984, 6.677], [4.132, 5.831, 10.41], [8.882, 0.385, 5.105], [7.023, 5.058, 6.321], [10.024, 4.292, 11.496], [2.601, 3.229, 5.84], [2.568, -0.268, 11.218], [7.707, 2.232, 10.588], [2.325, 1.642, 5.941], [0.8, 4.76, 16.589], [7.65, 1.052, 5.95], [1.995, 7.008, 17.98], [9.894, 7.629, 8.456], [2.366, 8.804, 13.508], [5.708, 5.776, 6.908], [1.197, 8.036, 6.18], [10.241, 6.695, 12.47], [0.794, 8.129, 7.777], [0.125, 5.529, 6.626], [5.881, 7.898, 10.306], [8.999, 10.402, 8.205], [2.305, 1.253, 7.544], [2.443, 7.688, 11.09], [0.942, 1.291, 5.198], [7.701, 0.554, 7.502], [5.988, 5.991, 8.496], [3.509, 1.893, 8.451], [1.626, 2.892, 15.32], [8.208, 8.196, 11.629], [3.138, 6.336, 11.689], [0.524, 9.231, 5.327], [6.665, 8.694, 11.531], [1.91, 8.959, 11.957], [1.953, 5.255, 11.912], [8.339, 3.732, 8.274], [1.043, 5.671, 15.222], [3.242, 3.494, 8.46], [4.696, 9.592, 7.017], [5.389, 7.23, 6.247], [7.774, 2.646, 5.898], [4.857, 0.524, 6.315], [4.173, 8.086, 6.924], [7.986, 1.06, 14.491], [3.883, 7.493, 8.418], [3.593, 0.827, 5.332], [9.391, 0.623, 13.854], [6.827, 10.234, 10.945], [9.776, 7.859, 11.51], [1.544, 5.079, 7.286], [6.196, 0.616, 5.417], [0.303, 9.091, 11.725], [-0.56, 1.028, 19.37], [10.01, 7.311, 9.992], [0.556, 6.672, 5.559], [9.176, 0.442, 9.704], [4.046, 6.74, 12.916], [10.387, 0.167, 5.685], [2.803, 8.039, 6.064], [2.924, 4.26, 7.055], [8.093, 0.715, 10.986], [10.269, 0.291, 7.295], [4.191, 2.396, 20.39], [7.578, 0.741, 20.976], [5.2, 4.238, 21.964], [6.941, 0.344, 17.143], [0.925, 5.984, 22.94], [4.097, 6.082, 20.685], [2.621, 5.629, 14.867], [5.569, 5.917, 17.599], [5.578, 9.269, 17.566], [6.186, 0.772, 15.171], [0.229, 2.541, 17.186], [7.634, 7.803, 20.961], [8.61, 0.736, 22.718], [4.777, 4.537, 18.978], [1.987, 4.307, 19.259], [5.198, 0.738, 21.971], [7.396, 2.486, 23.065], [2.254, 7.736, 22.902], [6.088, 5.99, 21.345], [5.558, 9.33, 15.589], [1.796, 0.509, 15.12], [0.925, 9.482, 22.944], [3.187, 7.758, 21.179], [6.088, 2.487, 21.346], [0.886, 2.539, 19.062], [7.394, 5.98, 23.061], [6.875, 4.41, 17.319], [5.525, 2.178, 13.242], [8.932, 9.435, 18.496], [6.802, 6.031, 19.418], [8.612, 4.236, 22.706], [4.231, 0.312, 17.955], [8.02, 4.35, 18.947], [2.25, 0.734, 22.892], [9.673, 2.478, 22.002], [2.97, 8.271, 16.083], [6.088, 9.488, 21.349], [7.566, 4.185, 20.968], [1.604, 6.152, 20.988], [7.393, 9.482, 23.071], [9.672, 5.984, 22.005], [9.672, 9.482, 22.014], [5.197, 7.738, 21.972], [-0.115, 4.231, 23.778], [3.234, 4.263, 20.867], [3.19, 0.71, 21.118], [1.064, 9.116, 15.397], [0.651, 5.875, 18.99], [4.949, 2.923, 17.822], [5.031, 6.597, 15.387], [8.61, 7.736, 22.714], [8.266, 7.619, 18.979], [2.252, 4.238, 22.89], [-0.152, 7.701, 19.608], [6.754, 2.438, 19.155], [1.631, 9.436, 21.034], [4.76, 4.284, 13.967], [5.427, 2.274, 16.038], [4.366, 8.299, 14.235], [4.114, 9.465, 20.553], [-0.115, 0.736, 23.787], [7.914, 0.622, 18.906], [4.249, 7.649, 17.976], [5.89, 8.637, 12.894], [-0.525, 3.952, 19.43], [0.924, 2.483, 22.938], [-0.116, 7.73, 23.786], [6.535, 9.595, 19.379], [0.378, 9.637, 19.149], [0.32, 4.836, 14.022], [0.844, 9.497, 17.316], [1.726, 2.39, 21.065], [5.397, 3.571, 13.034], [2.943, 2.283, 17.871], [0.887, 3.371, 16.351], [2.134, 0.557, 19.152], [5.855, 4.078, 11.864], [4.282, 4.576, 16.587], [3.31, 1.885, 12.474], [0.056, 1.738, 14.026], [6.135, 3.572, 9.868], [9.074, 0.663, 12.22], [3.002, 7.641, 17.315], [4.507, 0.219, 13.847], [1.192, 1.657, 14.829], [3.091, 0.974, 18.212], [0.509, 7.151, 15.377], [9.149, 5.958, 18.279], [4.378, 1.37, 13.193], [9.963, 2.909, 9.945], [6.838, 7.643, 17.496], [9.904, 9.705, 14.394]]}, "notes_on_the_results": {"known_limit": "Where our DFT code holds a lanthanide's 4f shell in the core, it uses pslibrary's PAW files with an added f projector. That projector was set by agreement with VASP, so a repeat in VASP isn't wholly independent. "}, "run_times": ["melt and quench of 2 cells with the learned potential PET-MAD, 64 runs (164 atoms): 3,337 to 7,454 s each on 4 vCPUs (AMD EPYC).", "r²SCAN relaxation in our DFT code, 128 runs (164 atoms): 127 to 736 s each on 16 vCPUs (AMD EPYC, Intel Xeon).", "HSE06 single point in our DFT code, 4 runs (164 atoms): 388 to 731 s each on 16 vCPUs (AMD EPYC, Intel Xeon)."]}